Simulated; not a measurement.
{"formula": "Y2Cu2Sn", "space_group": "Immm", "property": "Bader charges", "method": {"name": "r²SCAN, with Bader's analysis of the density", "program": "our DFT code", "known_error": "In our tests on over 100 crystals, our DFT code's and VASP's mean charges of an element differed by 0.01 e in the median, and by about 0.3 e at most, in perchlorates, where our DFT code's match a calculation with all the electrons."}, "notes": ["A Bader charge is not an oxidation state: in a salt it's usually smaller, and in an alloy it also counts how the atoms share the space.", "Our own script averages the atoms' charges, and gives any maximum of the density on a bond between two like atoms of a non-metal or metalloid to those atoms.", "Electrons between the atoms, as in an electride, count as an atom's unless the density has a maximum there.", "The values leave out spin–orbit coupling."], "caution": "The crystal's structure or ground state is in some doubt; see the notes after the results.", "structure": {"cell": {"a": 4.219, "b": 5.757, "c": 8.674}, "sites": [["Y", "4i", 0, 0, 0.2964], ["Cu", "4g", 0, 0.2907, 0], ["Sn", "2b", 0, 0.5, 0.5]], "relaxed_in": "r²SCAN", "starting_structure": "a calculated one from the Alexandria database"}, "values": {"mean_charges_e": {"Y": 1.57, "Cu": -1.03, "Sn": -1.06}, "mean_basin_volumes_Å3": {"Y": 17.1, "Cu": 20.7, "Sn": 29.8}}, "ground_state": {"method": "r²SCAN", "program": "our DFT code", "energy_above_hull_meV_per_atom": 78, "magnetic_order": "ferromagnetic", "kind_of_order_is_decided_in_this_method": false}, "notes_on_the_results": {"notes": ["The remaining notes are on the crystal's structure and ground state.", "Another structure of this formula, one from Alexandria in space group Cmmm, lies 36 meV per atom below the crystal.", "The magnetic order is undecided, since the lowest states are too close to rank with confidence. DFT often gives a metal weak moments that the real one lacks, so this one's may not be real."]}, "run_times": {"this_property": ["Our DFT code, r²SCAN single point with Bader charges (5 atoms, 864 k-points, spin-polarised): 2.3 min on 4 vCPUs (Intel Xeon)."]}}